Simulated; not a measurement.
{"material": "amorphous Al₂Ti₂O₇ on Si", "family": "amorphous insulators on silicon, germanium and other cubic channels", "design": {"channel": "Si", "host": "Ti", "guest": "Al", "share": 0.5, "nitrogen": 0}, "what": "one cell of amorphous Al₂Ti₂O₇", "formula": "Al20Ti20O70", "method": "Quenched from the melt with the learned potential PET-MAD, which also gave the vibrations, and relaxed with its cell in r²SCAN (our DFT code). The gap with vibrations is from one snapshot, so its difference from the gap at rest is noisy. A gap is at Γ. It passes over one filled level for every 20 anions, and up to as many empty ones that are spread over fewer than ten atoms. The optical permittivity is from r²SCAN in VASP.", "check_against_measurements": {"summary": "This method failed its check, against internal photoemission from one group on 12 channels and photoemission from seven groups on silicon. Between channels, a change in the insulator's conduction edge over the channel's valence edge was 0.68 eV off (root mean square), where 0.5 was allowed and predicting no change gives 0.70. A change of insulator was 0.69 eV off for electrons, against 0.64, and 0.87 for holes, against 0.92. Without silica, both were about twice as far off as predicting no change. Against internal photoemission, the conduction edges of insulators other than silica lay 0.5 eV too low on silicon, on average, and 0.5 eV too high on germanium. Barriers for holes were 0.7 eV too high on average, and Al₂O₃'s and HfO₂'s on silicon 0.9 to 2.3 eV too high. Nine of the alloy channels weren't compared, SiGe among them. The channel's gap, which the barrier for electrons subtracts, is unchecked, as are the density, the permittivity and the bonds.", "properties": {}}, "caveats": ["By our own rule, a cell is partly crystallised if its cations' strongest Bragg peak is over half a perfect crystal's. Glassy ones have 0.15 to 0.4 of it, and some lie between.", "The hybrid's gaps of these glasses can miss those of real films by about 2 eV either way. Silica's is 9.9 eV against a measured 8.9 (Afanas'ev and Stesmans, 2000)."], "quench_ps": 13.8, "partly_crystallised": false, "density_g_cm3": 3.217, "optical_permittivity_zz": 3.78, "gap_ev": {"r2scan": 3.376, "hse06": 4.623, "dielectric_dependent_pbe0": 5.538, "dielectric_dependent_pbe0_with_vibrations": 5.494}, "cations": {"Al": {"anions_around": 4.65, "median_bond_angstrom": 1.811}, "Ti": {"anions_around": 5.5, "median_bond_angstrom": 1.93}}, "largest_force_left_ev_angstrom": 0.046, "structure_from_learned_potential": {"lattice_angstrom": [[11.11, 0.0, 0.0], [0.0, 11.11, 0.0], [0.0, 0.0, 11.11]], "sites_fractional": [["Al", 0.1509, 0.857, 0.3113], ["O", 0.717, 0.4175, 0.3246], ["O", 0.6133, 0.6714, 0.8732], ["Ti", 0.6741, 0.5196, 0.9481], ["O", 0.8441, 0.792, 0.0443], ["Ti", 0.4584, 0.002, 0.9247], ["O", 0.5219, 0.803, 0.2134], ["O", 0.4964, 0.7875, 0.464], ["Ti", 0.8454, 0.0978, 0.5566], ["O", 0.5229, 0.4033, 0.4875], ["O", 0.9288, 0.35, 0.3926], ["O", 0.2917, 0.7672, 0.1028], ["O", 0.2007, 0.2046, 0.3569], ["Ti", 0.6702, 0.3936, 0.5874], ["O", 0.7683, 0.4447, 0.0784], ["Al", 0.9142, 0.8692, 0.9022], ["O", 0.303, 0.8673, 0.587], ["Ti", 0.2951, 0.2766, 0.6887], ["O", 0.253, 0.1256, 0.592], ["O", 0.5591, 0.3339, 0.1601], ["Ti", 0.3855, 0.8751, 0.1691], ["O", 0.5704, 0.575, 0.3042], ["O", 0.7727, 0.2597, 0.5269], ["Ti", 0.7368, 0.5531, 0.2159], ["O", 0.4252, 0.2018, 0.7528], ["Al", 0.9997, 0.4567, 0.2976], ["O", 0.3225, 0.9695, 0.0165], ["Al", 0.2112, 0.8517, 0.9943], ["O", 0.0381, 0.5368, 0.8066], ["Ti", 0.3987, 0.304, 0.0874], ["O", 0.9244, 0.8015, 0.3766], ["O", 0.0169, 0.3338, 0.9482], ["Ti", 0.9464, 0.3407, 0.5674], ["Al", 0.0296, 0.0003, 0.1096], ["Ti", 0.6016, 0.694, 0.7142], ["O", 0.5892, 0.3807, 0.9318], ["Al", 0.932, 0.9635, 0.372], ["Al", 0.2145, 0.3634, 0.3086], ["O", 0.9088, 0.5703, 0.2362], ["O", 0.0586, 0.9003, 0.9887], ["O", 0.7974, 0.5254, 0.8445], ["O", 0.9127, 0.0327, 0.8505], ["Al", 0.4291, 0.5414, 0.5938], ["O", 0.7531, 0.867, 0.8638], ["O", 0.4737, 0.1715, 0.9856], ["Ti", 0.5623, 0.2311, 0.8433], ["Al", 0.3355, 0.7714, 0.4594], ["O", 0.0067, 0.1438, 0.0537], ["O", 0.9318, 0.2768, 0.7488], ["O", 0.1904, 0.2931, 0.8025], ["Al", 0.6836, 0.9588, 0.7595], ["Al", 0.6801, 0.7819, 0.9873], ["O", 0.0722, 0.7645, 0.2031], ["Al", 0.1068, 0.6782, 0.7977], ["O", 0.912, 0.9377, 0.5527], ["O", 0.5984, 0.0676, 0.8307], ["Al", 0.1369, 0.1176, 0.4806], ["O", 0.8408, 0.0948, 0.3937], ["O", 0.7774, 0.704, 0.6742], ["O", 0.0907, 0.9845, 0.4047], ["O", 0.0055, 0.1727, 0.5516], ["Ti", 0.7055, 0.291, 0.0853], ["Ti", 0.5996, 0.7381, 0.3384], ["O", 0.9694, 0.7537, 0.8033], ["O", 0.3332, 0.6107, 0.4862], ["O", 0.7931, 0.2278, 0.1976], ["O", 0.6358, 0.3108, 0.7127], ["O", 0.7106, 0.0246, 0.6175], ["Ti", 0.1456, 0.6088, 0.5163], ["Al", 0.5994, 0.9092, 0.5249], ["O", 0.3684, 0.3728, 0.2717], ["O", 0.0925, 0.3723, 0.1979], ["O", 0.342, 0.4212, 0.6447], ["O", 0.4042, 0.0657, 0.2474], ["O", 0.4301, 0.6731, 0.7027], ["Ti", 0.8855, 0.591, 0.7249], ["O", 0.9773, 0.6449, 0.5648], ["Al", 0.2541, 0.1135, 0.2297], ["Al", 0.3147, 0.7816, 0.7246], ["O", 0.2423, 0.2188, 0.1122], ["Al", 0.0953, 0.2769, 0.0704], ["O", 0.6238, 0.9681, 0.3671], ["Al", 0.78, 0.2612, 0.355], ["O", 0.5929, 0.5483, 0.6282], ["O", 0.6048, 0.2235, 0.3619], ["O", 0.0786, 0.4107, 0.6156], ["O", 0.4801, 0.0338, 0.5304], ["Ti", 0.9132, 0.7647, 0.2011], ["O", 0.5851, 0.8567, 0.6816], ["O", 0.7487, 0.7171, 0.2624], ["Ti", 0.5361, 0.4008, 0.3253], ["O", 0.1594, 0.7427, 0.4322], ["O", 0.6634, 0.6349, 0.0744], ["O", 0.7554, 0.213, 0.9431], ["O", 0.1658, 0.9877, 0.1935], ["Ti", 0.8676, 0.7778, 0.5325], ["O", 0.7123, 0.7925, 0.4795], ["O", 0.8289, 0.4638, 0.615], ["Al", 0.0566, 0.3776, 0.7979], ["O", 0.3117, 0.8569, 0.3237], ["O", 0.2238, 0.7669, 0.8614], ["Al", 0.3607, 0.0103, 0.6328], ["O", 0.1947, 0.6699, 0.6672], ["O", 0.1355, 0.4834, 0.3862], ["O", 0.3476, 0.4134, 0.0055], ["Ti", 0.9127, 0.1877, 0.8963], ["O", 0.3789, 0.9435, 0.7812], ["O", 0.5496, 0.8883, 0.9956], ["Ti", 0.5212, 0.0847, 0.3705], ["O", 0.9208, 0.9483, 0.2112]]}, "structure_after_r2scan": {"lattice_angstrom": [[11.026, 0.05, -0.516], [0.05, 10.679, -0.099], [-0.516, -0.099, 11.496]], "sites_fractional": [["Al", 0.1469, 0.8612, 0.3161], ["O", 0.712, 0.4188, 0.3259], ["O", 0.5986, 0.6599, 0.8802], ["Ti", 0.6731, 0.511, 0.9476], ["O", 0.8458, 0.7829, 0.0411], ["Ti", 0.4716, 0.0032, 0.9347], ["O", 0.5079, 0.8162, 0.2099], ["O", 0.5026, 0.7866, 0.4649], ["Ti", 0.8598, 0.0907, 0.566], ["O", 0.5276, 0.4245, 0.4887], ["O", 0.927, 0.3472, 0.3808], ["O", 0.2705, 0.7665, 0.1047], ["O", 0.1998, 0.2131, 0.3534], ["Ti", 0.6771, 0.3906, 0.5927], ["O", 0.7505, 0.4274, 0.0847], ["Al", 0.9096, 0.8469, 0.9054], ["O", 0.3182, 0.8784, 0.5932], ["Ti", 0.2804, 0.288, 0.6852], ["O", 0.2543, 0.1335, 0.5856], ["O", 0.5476, 0.3545, 0.1589], ["Ti", 0.3615, 0.8809, 0.1799], ["O", 0.5634, 0.5854, 0.2986], ["O", 0.7826, 0.2663, 0.5214], ["Ti", 0.717, 0.5529, 0.2141], ["O", 0.4202, 0.1828, 0.7391], ["Al", 0.9926, 0.4567, 0.2925], ["O", 0.3328, 0.9682, 0.0192], ["Al", 0.215, 0.8534, 0.9832], ["O", 0.0514, 0.5199, 0.7917], ["Ti", 0.3892, 0.31, 0.0861], ["O", 0.9173, 0.8152, 0.3731], ["O", 0.0147, 0.3302, 0.9359], ["Ti", 0.9535, 0.3468, 0.5456], ["Al", 0.0238, 0.9938, 0.1043], ["Ti", 0.6244, 0.704, 0.7301], ["O", 0.5685, 0.3876, 0.9085], ["Al", 0.923, 0.9766, 0.3471], ["Al", 0.2138, 0.3744, 0.3059], ["O", 0.8954, 0.5714, 0.2325], ["O", 0.0571, 0.8978, 0.9842], ["O", 0.801, 0.5308, 0.856], ["O", 0.8672, 0.0116, 0.8526], ["Al", 0.445, 0.5429, 0.5985], ["O", 0.7451, 0.8228, 0.8495], ["O", 0.5004, 0.1802, 0.9937], ["Ti", 0.5638, 0.2308, 0.8261], ["Al", 0.3417, 0.7789, 0.4694], ["O", 0.9943, 0.1434, 0.0491], ["O", 0.9362, 0.2376, 0.7461], ["O", 0.2092, 0.2861, 0.8152], ["Al", 0.7122, 0.9665, 0.7709], ["Al", 0.6804, 0.7716, 0.9861], ["O", 0.0635, 0.76, 0.2142], ["Al", 0.1228, 0.667, 0.7914], ["O", 0.9312, 0.933, 0.576], ["O", 0.6051, 0.0624, 0.8353], ["Al", 0.1392, 0.127, 0.4714], ["O", 0.828, 0.0888, 0.4009], ["O", 0.794, 0.7015, 0.6633], ["O", 0.0819, 0.9955, 0.3918], ["O", 0.0091, 0.176, 0.5377], ["Ti", 0.6721, 0.271, 0.0809], ["Ti", 0.5978, 0.7582, 0.3371], ["O", 0.9807, 0.7373, 0.8125], ["O", 0.3352, 0.6117, 0.4932], ["O", 0.756, 0.2062, 0.1994], ["O", 0.6415, 0.2913, 0.7025], ["O", 0.7253, 0.0332, 0.6277], ["Ti", 0.1519, 0.6165, 0.5136], ["Al", 0.6055, 0.9134, 0.5331], ["O", 0.3637, 0.3784, 0.2701], ["O", 0.0832, 0.3781, 0.1936], ["O", 0.3612, 0.4234, 0.6573], ["O", 0.3967, 0.0721, 0.2521], ["O", 0.4482, 0.6818, 0.6987], ["Ti", 0.8866, 0.5847, 0.7436], ["O", 0.9847, 0.6328, 0.5402], ["Al", 0.2472, 0.1236, 0.2308], ["Al", 0.3274, 0.7885, 0.7264], ["O", 0.2341, 0.2215, 0.1096], ["Al", 0.0855, 0.2817, 0.0671], ["O", 0.6126, 0.9679, 0.374], ["Al", 0.7659, 0.2536, 0.3539], ["O", 0.6126, 0.5442, 0.6514], ["O", 0.5947, 0.2319, 0.3657], ["O", 0.1024, 0.3737, 0.622], ["O", 0.4848, 0.0436, 0.5356], ["Ti", 0.9043, 0.7573, 0.2042], ["O", 0.5992, 0.8661, 0.6805], ["O", 0.7376, 0.7254, 0.2588], ["Ti", 0.5322, 0.4121, 0.3277], ["O", 0.1606, 0.7575, 0.4403], ["O", 0.6567, 0.6307, 0.0735], ["O", 0.7509, 0.2292, 0.9352], ["O", 0.1646, 0.9881, 0.1927], ["Ti", 0.8791, 0.7755, 0.5269], ["O", 0.7193, 0.7995, 0.4775], ["O", 0.8466, 0.4537, 0.6288], ["Al", 0.0624, 0.3518, 0.792], ["O", 0.3084, 0.8594, 0.3328], ["O", 0.2372, 0.7676, 0.8567], ["Al", 0.3784, 0.0301, 0.6476], ["O", 0.2014, 0.6729, 0.6664], ["O", 0.1314, 0.4848, 0.3864], ["O", 0.3333, 0.4272, 0.0117], ["Ti", 0.8992, 0.1841, 0.8939], ["O", 0.3897, 0.9434, 0.7909], ["O", 0.5748, 0.8955, 0.0007], ["Ti", 0.5103, 0.09, 0.3821], ["O", 0.9127, 0.9551, 0.1959]]}, "run_times": ["r²SCAN and HSE06 on the channel's crystal in our DFT code (8 atoms): 26 s on 16 vCPUs (Intel Xeon).", "melt, quench and vibrations of the glass with PET-MAD, 6 runs (110 atoms): 818 to 1,363 s each on 4 vCPUs (Intel Xeon).", "r²SCAN relaxation of the glass in our DFT code, 6 runs (110 atoms): 114 to 442 s each on 16 vCPUs (AMD EPYC, Intel Xeon).", "levels of the glass in our DFT code, once with HSE06 and twice with dielectric-dependent PBE0, 6 runs (110 atoms): 258 to 387 s each on 16 vCPUs (AMD EPYC, Intel Xeon).", "melt and quench of the insulator on the channel with PET-MAD, 10 runs (225 atoms): 564 to 2,998 s each on 16 vCPUs (AMD EPYC, Intel Xeon).", "r²SCAN relaxation of the stack in our DFT code, 10 runs (225 atoms): 128 to 226 s each on 16 vCPUs (AMD EPYC, Intel Xeon)."]}